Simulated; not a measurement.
{"formula": "BaZr2S4", "space_group": "Cmcm", "property": "electric field gradients and quadrupole couplings", "method": {"name": "r²SCAN", "program": "dft", "known_error": "In our tests on 74 crystals, 83 quadrupole couplings of various elements lay typically 10% from the measured ones, and within 25% four times in five, though small ones can be far off."}, "notes": ["The gradients are for atoms at rest. Vzz is the tensor's principal value of largest size. A coupling is the size of eQVzz/h, for the isotope's tabulated quadrupole moment Q (Stone, IAEA, INDC(NDS)-0833, 2021). A site's number counts its element's sites in the structure's order."], "caution": "Some of these results are doubtful; see the notes after them.", "structure": {"cell": {"a": 3.92, "b": 12.433, "c": 13.018}, "sites": [["Ba", "4c", 0, 0.1167, 0.25], ["Zr", "8f", 0, 0.3782, 0.0594], ["S", "4a", 0, 0, 0], ["S", "4c", 0, 0.4241, 0.25], ["S", "8f", 0, 0.2621, 0.6056]], "relaxed_in": "r²SCAN", "starting_structure": "a calculated one from the Alexandria database"}, "values": {"sites": {"Ba": {"Vzz_1e21_V_per_m2": 5.91, "asymmetry": 0.44, "isotope": "137Ba", "quadrupole_coupling_size_MHz": 33.7, "highest_NQR_line_MHz": 17.4}, "Zr": {"Vzz_1e21_V_per_m2": -3.42, "asymmetry": 0.78, "isotope": "91Zr", "quadrupole_coupling_size_MHz": 14.5, "highest_NQR_line_MHz": 3.99}, "S1": {"Vzz_1e21_V_per_m2": -1.11, "asymmetry": 0.51, "Vzz_axis": "at 49° to its shortest bond (to Zr)", "isotope": "33S", "quadrupole_coupling_size_MHz": 1.86, "highest_NQR_line_MHz": 0.971}, "S2": {"Vzz_1e21_V_per_m2": -1.67, "asymmetry": 0.41, "Vzz_axis": "along a", "isotope": "33S", "quadrupole_coupling_size_MHz": 2.8, "highest_NQR_line_MHz": 1.44}, "S3": {"Vzz_1e21_V_per_m2": -2.54, "asymmetry": 0.34, "Vzz_axis": "along c", "isotope": "33S", "quadrupole_coupling_size_MHz": 4.27, "highest_NQR_line_MHz": 2.17}}}, "ground_state": {"method": "r²SCAN", "program": "dft", "energy_above_hull_meV_per_atom": 67, "magnetic_order": "none"}, "notes_on_the_results": {"notes": ["By Löwdin's projections, S1's p orbital along the axis of Vzz holds 1.56 electrons, and the two across it 1.56 each on average; S2's p orbital along the axis of Vzz holds 1.61 electrons, and the two across it 1.56 each on average; S3's p orbital along the axis of Vzz holds 1.60 electrons, and the two across it 1.57 each on average. These counts move charge from anions to cations, so they compare only between sites with like neighbours, and to about 0.03 electron. In our tests an imbalance of under 0.2 electron followed the gradient poorly.", "At Ba and Zr, a coarser mesh of k-points may change the gradient by up to a quarter, or by 0.04 × 10²¹ V/m² where it is small."]}, "run_times": {"this_property": ["r²SCAN single point with electric field gradients, 2 runs (14 atoms): 10 s (640 k-points) and 11 s (324 k-points) on 16 vCPUs (AMD EPYC).", "r²SCAN single point (14 atoms, 324 k-points): 13 s on 16 vCPUs (AMD EPYC).", "Together these used 9.1 vCPU-minutes."]}}